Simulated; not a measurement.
{"formula": "ScInF4", "space_group": "C2/c", "property": "Bader charges", "method": {"name": "r²SCAN, with Bader's analysis of the density", "program": "our DFT code", "known_error": "In our tests on over 100 crystals, our DFT code's and VASP's mean charges of an element differed by 0.01 e in the median, and by about 0.3 e at most, in perchlorates, where our DFT code's match a calculation with all the electrons."}, "notes": ["A Bader charge is not an oxidation state: in a salt it's usually smaller, and in an alloy it also counts how the atoms share the space.", "Our own script averages the atoms' charges, and gives any maximum of the density on a bond between two like atoms of a non-metal or metalloid to those atoms.", "The remaining notes are on the crystal's structure and ground state.", "The gap of a halide in r²SCAN is typically 25 to 35% too narrow, by our tests."], "structure": {"cell": {"a": 13.426, "b": 5.235, "c": 5.733, "beta": 106.05}, "sites": [["Sc", "4c", 0.25, 0.25, 0], ["In", "4e", 0, 0.2521, 0.25], ["F", "8f", 0.1078, 0.1024, 0.9403], ["F", "8f", 0.2084, 0.4564, 0.6865]], "relaxed_in": "r²SCAN", "starting_structure": "a calculated one from the Alexandria database"}, "values": {"mean_charges_e": {"Sc": 2.27, "In": 0.92, "F": -0.8}, "mean_basin_volumes_Å3": {"Sc": 8.2, "In": 27.9, "F": 15.2}}, "ground_state": {"method": "r²SCAN", "program": "our DFT code", "energy_above_hull_meV_per_atom": 16, "magnetic_order": "none"}, "run_times": {"this_property": ["Our DFT code, r²SCAN single point with Bader charges (12 atoms, 243 k-points): 20 s on 4 vCPUs (AMD EPYC)."]}}